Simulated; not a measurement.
{"formula": "SrCaSi", "space_group": "Pnma", "property": "vacancy", "of": {"defect": "Ca vacancy", "charge": 0}, "method": {"name": "r²SCAN supercell, relaxed in a fixed cell", "program": "dft", "known_error": "In 25 pure metals the vacancy's energy was 0.3 eV from the measured one on average and up to 1.1 eV off, and five vacancies other than O's in compounds with a gap were 0.2 to 1.1 eV too low; no alloy or metallic compound was checked, and of magnetic compounds only two oxides, whose O vacancies were 0.3 and 0.9 eV too high."}, "notes": ["It is in a supercell of 72 atoms that repeats every 12.2 Å.", "In the compound the chemical potential of Ca is at most its element's, and wherever it is lower, the vacancy costs less by as much.", "This functional tends to spread holes that may really be localised, with a distortion and a deep level, and no starting structure was made to localise a single one.", "Only the neutral defect was calculated, though in a crystal with a gap a charged one may cost less."], "caution": "Some of these results are doubtful; see the notes after them.", "values": {"formation_energy_with_its_atom_put_in_its_element_eV": 2.67, "the_same_with_no_atom_moved_eV": 3.16, "element_as": "fcc Ca (space group Fm-3m)", "change_of_net_moment_muB": null}, "structure": {"cell": {"a": 8.098, "b": 4.933, "c": 9.097}, "sites": [["Sr", "4c", 0.0222, 0.25, 0.1794], ["Ca", "4c", 0.1475, 0.25, 0.5744], ["Si", "4c", 0.2681, 0.25, 0.895]], "relaxed_in": "r²SCAN", "starting_structure": "a measured one from the Crystallography Open Database"}, "ground_state": {"method": "r²SCAN", "program": "dft", "energy_above_hull_meV_per_atom": 0, "magnetic_order": "none"}, "notes_on_the_results": {"notes": ["Relaxing moves the nearest atoms: 4 Si by 0.14 Å outwards on average; 2 Sr by 0.27 Å inwards.", "It has a moment of 1.02 μB. This cell's electrons don't divide between the spins in whole numbers, as a lone defect's would, so its moment is unsure. The crystal's gap in r²SCAN is 0.69 eV, and the vacancy leaves 2.0 holes in the valence band or near it. Electrons or holes crowd the band of so small a cell, and an estimate of that, 0.03 eV, has been taken off the energy.", "A learned potential (PET-OMat) gave DFT its first guess, and found no other low minimum by pushing the atoms around this vacancy.", "The remaining notes are on the crystal's structure and ground state.", "At its size, the gap in r²SCAN is typically 20 to 40% too narrow, by our tests, and can be under half the real one."]}, "run_times": {"this_property": ["The learned potential PET-OMat, relaxations of a supercell with a vacancy (71 atoms, 1 defect position): 47 s on 16 vCPUs (AMD EPYC).", "r²SCAN relaxation in a fixed cell, 3 runs (8 k-points): from 47 s (72 atoms, 4 steps) to 2.1 min (71 atoms, spin-polarised, 5 steps) on 16 vCPUs (AMD EPYC), summing to 3.8 min.", "r²SCAN single point, 4 runs (71 atoms, spin-polarised): from 74 s (8 k-points) to 3.3 min (3×3×3 k-mesh) on 16 vCPUs (AMD EPYC), summing to 7.1 min.", "r²SCAN single point, 2 runs (12 atoms): 9 s (48 k-points) and 16 s (162 k-points) on 4 vCPUs (AMD EPYC).", "Together these used 3.1 vCPU-hours.", "Its runs, timed or not, include those on the perfect crystal, but not any shared ones behind its element's energy."]}}